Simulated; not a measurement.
{"formula": "Ca4Ce3NpN8", "space_group": "R-3m", "property": "orbital make-up of the electronic states", "method": {"name": "r²SCAN, with Löwdin's projections of the states", "program": "our DFT code", "known_error": "In our tests on 61 crystals, our DFT code and VASP agreed within 0.05 eV on a centre and 1 point on a share nine times in ten, but another choice of orbitals often changes a share by 10 to 60% of itself, and typically moves a centre by 0.1 eV, or by 0.3 for an early metal's d and 0.7 for a metal's p."}, "notes": ["Our DFT code projects the states on free atoms' orbitals, made orthogonal by Löwdin's method, and our own script averages over energy, so counts and shares are approximate.", "A shell's centre is the mean energy of the middle 80% of its filled states, over all its element's atoms, and its marks are the means around their 10% and 90% points. Its count includes its share of the bonds, so a formally empty shell has one too.", "What a shell has below the lowest energy that is counted, as in the 2s bands of N, O and F, is left out, so its count can be short.", "Energies are from the valence-band top, and states are counted down to −12 eV. A shell may have gaps between its marks, so its centre is a mean and needn't be a level. Weight in a distant band can pull a mark far out, and the centre too.", "In reality the 5f states of Np are much changed by spin–orbit coupling and by correlation, which are left out, so their figures are only a rough guide.", "The shares of the highest filled and the lowest empty state are means over any states that are degenerate with them. Those within 0.3 eV can differ, since a flatter band nearby can outweigh that state.", "The rest of the states lies in shells that aren't named, such as most elements' outer s, or in no orbital, as between the atoms. Most metals' empty p shells aren't projected on, so their neighbours' counts and shares take in part of that weight.", "The empty d shell of Ca is projected on for the shares, and not for the counts.", "The d shells of Ca, Ce and Np are wide enough to take in part of the neighbours' states, so their weight in the filled states can be too high.", "These states are calculated without spin–orbit coupling, which would split Ce 4f.", "The remaining notes are on the crystal's structure and ground state.", "A partly filled 5f shell has several states in r²SCAN, and a calculation can end in one that is up to 0.1 eV per atom above the lowest, with another gap and another ranking of the magnetic orders.", "The ground state's moments on neptunium are the spins alone, without the orbital moments that spin–orbit coupling brings. The real moments on neptunium, and their order, may be quite different, or they may vanish.", "r²SCAN puts the filled 5f levels of neptunium too high and the empty ones too low, so the real gap may be much wider than r²SCAN's.", "With spin–orbit coupling a gap in r²SCAN is usually too narrow, so it needn't be nearer the real one than the gap without.", "r²SCAN can choose the wrong magnetic order, or give one to a crystal that really has none."], "caution": "The crystal's structure or ground state is in some doubt; see the notes after the results.", "structure": {"cell": {"a": 7.114, "c": 17.083}, "sites": [["Ca", "3a", 0, 0, 0], ["Ca", "9e", 0.5, 0, 0], ["Ce", "9d", 0.5, 0, 0.5], ["Np", "3b", 0, 0, 0.5], ["N", "6c", 0, 0, 0.2403], ["N", "18h", 0.1645, 0.8355, 0.5737]], "relaxed_in": "r²SCAN", "starting_structure": "a calculated one from the Alexandria database"}, "values": {"filled_shells": {"Ce 5d": {"electrons_per_atom": 1.7, "centre_eV": -2.63, "lower_mark_eV": -3.6, "upper_mark_eV": -1.5}, "Ce 4f": {"electrons_per_atom": 0.9, "centre_eV": -1.64, "lower_mark_eV": -2.8, "upper_mark_eV": -0.8}, "Np 6d": {"electrons_per_atom": 1.7, "centre_eV": -2.7, "lower_mark_eV": -3.6, "upper_mark_eV": -1.6}, "Np 5f": {"electrons_per_atom": 3.8, "centre_eV": -0.72, "lower_mark_eV": -2.3, "upper_mark_eV": -0.1}, "N 2p": {"electrons_per_atom": 4.2, "centre_eV": -2.16, "lower_mark_eV": -3.3, "upper_mark_eV": -1.3}}, "shares_within_0.3_eV_of_the_valence_band_top_percent": {"Np 5f": 74, "N 2p": 12, "Ce 4f": 8, "Ca 3d": 3, "Ce 5d": 3, "the rest": 1}, "shares_within_0.3_eV_of_the_conduction_band_bottom_percent": {"Ce 4f": 86, "Ca 3d": 5, "Ce 5d": 3, "Np 5f": 3, "Np 6d": 1, "N 2p": 1, "the rest": 1}, "shares_of_the_highest_filled_state_percent": {"Np 5f": 62, "N 2p": 17, "Ce 4f": 15, "Ce 5d": 3, "Ca 3d": 2, "the rest": 1}, "shares_of_the_lowest_empty_state_percent": {"Ce 4f": 90, "Ca 3d": 5, "Np 5f": 5, "the rest": 1}}, "ground_state": {"method": "r²SCAN", "program": "our DFT code", "energy_above_hull_meV_per_atom": 1, "magnetic_order": "antiferromagnetic", "kind_of_order_is_decided_in_this_method": false}, "notes_on_the_results": {"notes": ["The remaining notes are on the crystal's structure and ground state.", "The magnetic order is undecided, since the states that were compared may fill their orbitals differently.", "The ground state's band edges weren't searched for again with spin–orbit coupling, so its gap with that may be too wide."]}, "run_times": {"this_property": ["Our DFT code, r²SCAN single point with density of states, 2 runs (32 atoms, 5×5×5 k-mesh, 10×10×10 k-mesh for the density of states, spin-polarised): 21 to 27 min each on 16 vCPUs (Intel Xeon).", "Of these, the runs added for the analysis of the shells (methods run: r²SCAN) used 5.5 vCPU-hours.", "Of these, the runs added for the analysis of the band edges (methods run: r²SCAN) used 7.3 vCPU-hours.", "A calculation may also rest on runs that weren't added for it."]}}